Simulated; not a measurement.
{"formula": "CaCrAmO4", "space_group": "P-1", "property": "band gap", "method": {"name": "HSE06, without phonons or spin–orbit coupling", "program": "our DFT code", "known_error": "We have no test on such magnets, and in our tests on four magnetic dioxides of actinides HSE06 missed the measured gap by 0.3 eV on average."}, "notes": ["With americium this gap may depend on the code: in our one test, of its diiodide, VASP's was 0.4 eV narrower than our DFT code's.", "Excitations within a partly filled d shell can absorb light far below this gap.", "HSE06 with spin–orbit coupling isn't set up here for magnets.", "Spin–orbit coupling, which is left out, splits a partly filled f shell, and may change this gap markedly.", "Coordinates of k are in the reciprocal axes of the conventional cell.", "The remaining notes are on the crystal's structure and ground state.", "Nearly all the compounds of Am from which the hull is built are copies of like elements' compounds, so a missing competing phase is likelier than usual.", "A partly filled 5f shell has several states in r²SCAN, and a calculation can end in one that is up to 0.1 eV per atom above the lowest, with another gap and another ranking of the magnetic orders. An order of the 5f electrons can distort a crystal far more here than it really does: in our tests it strained a cubic one by 3.5%. In our tests against measurement, r²SCAN bound trivalent americium too weakly, by about 0.8 eV for each Am atom, and tetravalent by 0.4. So it can make americium divalent where it really isn't.", "The ground state's moments on americium are the spins alone, without the orbital moments that spin–orbit coupling brings. In trivalent americium, the usual kind, the orbital moment cancels the spin, so americium may really have no moment.", "r²SCAN puts the filled 5f levels of americium too high and the empty ones too low, so the real gap may be much wider than r²SCAN's, as it was by 1.5 to 2 eV in our tests of three dioxides.", "The ground state's two gaps alone don't show whether spin–orbit coupling has inverted the bands.", "r²SCAN+U can choose the wrong magnetic order, or give one to a crystal that really has none."], "values": {"band_gap_eV": 3.01, "gap_type": "direct", "valence_top_at": "zone-boundary point k = (0.5, 0.5, 0)", "conduction_bottom_at": "zone-boundary point k = (0.5, 0.5, 0)", "least_direct_gap_eV": 3.01, "band_gap_with_spin_orbit_eV": null, "sizes_of_the_largest_moments_within_atomic_spheres_μB": {"Am": 5.34, "Cr": 2.36}}, "structure": {"cell": {"a": 5.381, "b": 5.433, "c": 6.534, "alpha": 90, "beta": 66.49, "gamma": 89.85}, "sites": [["Ca", "2i", 0.1633, 0.4896, 0.7159], ["Cr", "1a", 0, 0, 0], ["Cr", "1e", 0.5, 0.5, 0], ["Am", "2i", 0.3453, 0.9854, 0.2889], ["O", "2i", 0.1618, 0.0484, 0.6631], ["O", "2i", 0.2052, 0.2744, 0.0394], ["O", "2i", 0.294, 0.7805, 0.971], ["O", "2i", 0.3524, 0.5585, 0.3351]], "relaxed_in": "r²SCAN+U (U = 1 eV on Cr)", "starting_structure": "a guess, made by putting other elements into another crystal's structure, with its cell estimated from like compounds, by learned potentials and a fit to DFT's volumes"}, "ground_state": {"method": "r²SCAN+U", "program": "our DFT code", "energy_above_hull_meV_per_atom": 46, "band_gap_eV": 0.61, "band_gap_with_spin_orbit_eV": 0.38, "magnetic_order": "ferrimagnetic"}, "notes_on_the_results": {"notes": ["Both edges belong to the spin of the negative moments.", "The remaining notes are on the crystal's structure and ground state.", "The crystal's relaxation began in space group C2/m with 14 atoms in the primitive cell, and didn't keep that symmetry.", "Its opposed Cr and Am moments are equal, as in an antiferromagnet, and it counts as ferrimagnetic only because no symmetry relates their sites."]}, "run_times": {"this_property": ["Our DFT code, HSE06 single point with band energies, 2 runs (14 atoms, 48 k-points, bands at 7 k-points, spin-polarised): 10 to 12 min each on 16 vCPUs (Intel Xeon).", "Our DFT code, PBEsol+U single point, 2 runs (14 atoms, 18 k-points, spin-polarised): 40 to 71 s each on 4 vCPUs (Intel Xeon).", "Our DFT code, PBEsol+U search for the lowest filling of the orbitals (14 atoms, 18 k-points, spin-polarised, light settings): 3.1 min on 4 vCPUs (Intel Xeon).", "Together these used 6.1 vCPU-hours."]}}